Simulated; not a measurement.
{"formula": "GeSe", "space_group": "Pnma", "property": "relaxed structure and ground state", "method": {"name": "LDA", "program": "dft", "in_general": "The crystal is relaxed with density functional theory in a plane-wave PAW code, using LDA, the local density approximation, with spin. DFT starts from a learned potential's guess (PET-MAD or PET-OMat) where that lies near the starting structure, and from the starting structure too where the guess goes far. A few collinear magnetic orders are tried wherever a moment survives, and the relaxation keeps the starting symmetry unless such an order lowers it. All this is at 0 K, for perfectly ordered crystals, without zero-point energy, spin–orbit coupling, a Hubbard U or long-range dispersion forces.", "caveats": ["Its PAW files were made for PBE, and in tests two programs' LDA formation energies typically differed by 0.01 eV per atom, and by 0.02 in oxides."]}, "structure": {"cell": {"a": 10.594, "b": 3.823, "c": 4.222}, "sites": [["Ge", "4c", 0.118, 0.25, 0.1076], ["Se", "4c", 0.356, 0.25, 1.0076]], "relaxed_in": "LDA", "starting_structure": "a measured one from the Crystallography Open Database", "before_relaxation": {"space_group": "Pnma", "cell": {"a": 10.79, "b": 3.82, "c": 4.38}, "sites": [["Ge", "4c", 0.121, 0.25, 0.106], ["Se", "4c", 0.352, 0.25, 0.997]]}}, "values": {"volume_Å3_per_atom": 21.38, "density_g_per_cm3": 5.89, "formation_energy_eV_per_atom": -0.222, "band_gap_eV": 0.3, "least_direct_gap_eV": 0.65, "magnetic_order": "none"}, "measured": ["Measured at an unlisted temperature: a = 10.790 Å, b = 3.820 Å and c = 4.380 Å (Okazaki, Journal of the Physical Society of Japan 13, 1151, 1958; COD 1528768). The relaxed volume is 5.3% smaller. In the measured cell, the relaxed fractional coordinates put every atom within 0.07 Å of its measured place."], "notes_on_the_results": {"notes": ["Relaxed GeSe: space group Pnma, 8 atoms in the primitive cell, 21.38 Å³ per atom, 5.89 g/cm³", "Neighbours: Ge has 6 Se (3 at 2.56 to 2.57 and 3 at 3.19 to 3.22 Å) [GeSe₃ trigonal pyramid; 1 more Se at 3.80 Å]. Se has 6 Ge (3 at 2.56 to 2.57 and 3 at 3.19 to 3.22 Å). The shortest Ge–Ge distance is 3.28 Å.", "The strongest bonds, judged by their lengths, form layers, and the shortest contact between those is Ge–Se at 3.22 Å.", "Formation energy: −0.222 eV per atom, from Ge (space group Fd-3m) and trigonal Se (space group P3_121).", "Magnetism: no moments survive from a start with parallel spins.", "Band gap (LDA): 0.30 eV, indirect, from a point near k = (0, 0, 0.35) to a point near k = (0, 0, 0.1). The least direct gap is 0.65 eV, at a point near k = (0.11, 0, 0.38). Here k is in the reciprocal axes of the conventional cell."]}, "run_times": {"this_calculation": ["LDA single point, 3 runs (8 atoms): from 9 s (72 k-points, light settings) to 20 s (72 k-points, spin-polarised, light settings) on 4 vCPUs (Intel Xeon), summing to 42 s.", "LDA relaxation, 3 runs (8 atoms): from 15 s (100 k-points, 2 steps) to 1.8 min (100 k-points, 16 steps) on 4 vCPUs (Intel Xeon), summing to 3.1 min.", "LDA single point with band energies, 5 runs (8 atoms, 128 k-points): from 7 s (bands at 7 k-points) to 39 s (bands at 130 k-points) on 4 vCPUs (Intel Xeon), summing to 76 s.", "Together these used 20 vCPU-minutes."]}}